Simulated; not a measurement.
{"formula": "C12H13ClN2OS", "space_group": "P-1", "property": "band gap", "method": {"name": "HSE06, without phonons or spin–orbit coupling, but for the values that name the coupling", "program": "dft", "known_error": "In our tests on crystals of molecules or rare-gas atoms, HSE06's gap was 2 to 4.6 eV narrower than our G₀W₀'s and 3.8 narrower than one measured band gap, though 0.3 above one edge of absorption."}, "notes": ["Coordinates of k are in the reciprocal axes of the conventional cell."], "structure": {"cell": {"a": 7.151, "b": 9.858, "c": 9.876, "alpha": 66.52, "beta": 68.83, "gamma": 87.48}, "sites": [["C", "2i", 0.0409, 0.4475, 0.2229], ["C", "2i", 0.0467, 0.6444, 0.8192], ["C", "2i", 0.073, 0.5212, 0.6478], ["C", "2i", 0.0832, 0.9214, 0.3434], ["C", "2i", 0.1176, 0.8993, 0.1917], ["C", "2i", 0.2263, 0.0498, 0.0599], ["C", "2i", 0.2492, 0.7028, 0.7354], ["C", "2i", 0.2723, 0.5846, 0.5576], ["C", "2i", 0.2828, 0.0064, 0.3013], ["C", "2i", 0.3388, 0.7868, 0.7988], ["C", "2i", 0.3596, 0.6733, 0.6035], ["C", "2i", 0.4285, 0.2434, 0.061], ["H", "2i", 0.0221, 0.1282, 0.8173], ["H", "2i", 0.0397, 0.334, 0.0773], ["H", "2i", 0.0065, 0.4467, 0.617], ["H", "2i", 0.0393, 0.0095, 0.6379], ["H", "2i", 0.0485, 0.8178, 0.45], ["H", "2i", 0.1196, 0.1271, 0.0277], ["H", "2i", 0.1968, 0.4964, 0.1546], ["H", "2i", 0.2147, 0.8113, 0.1853], ["H", "2i", 0.2762, 0.0709, 0.3702], ["H", "2i", 0.3325, 0.0438, 0.9514], ["H", "2i", 0.3603, 0.5652, 0.4532], ["H", "2i", 0.4008, 0.9329, 0.3107], ["H", "2i", 0.5197, 0.3969, 0.1248], ["O", "2i", 0.282, 0.9027, 0.8071], ["N", "2i", 0.3323, 0.1074, 0.1329], ["N", "2i", 0.4803, 0.7136, 0.8563], ["S", "2i", 0.4375, 0.3666, 0.8812], ["Cl", "2i", 0.3898, 0.2506, 0.5079]], "relaxed_in": "r²SCAN+rVV10", "starting_structure": "a measured one from the Crystallography Open Database"}, "values": {"band_gap_eV": 4.21, "gap_type": "indirect, but nearly direct", "valence_top_at": "Γ", "conduction_bottom_at": "zone-boundary point k = (0, 0.5, 0.5)", "least_direct_gap_eV": 4.22, "least_direct_gap_at": "zone-boundary point k = (0, 0.5, 0.5)", "band_gap_with_spin_orbit_eV": 4.21}, "ground_state": {"method": "r²SCAN+rVV10", "program": "dft", "energy_above_hull_meV_per_atom": 217, "band_gap_eV": 3.32, "magnetic_order": "none"}, "notes_on_the_results": {"notes": ["Spin–orbit coupling doesn't change the gap in r²SCAN on this structure, and so is taken not to change HSE06's.", "The remaining notes are on the crystal's structure and ground state.", "Its volume ends 6% smaller than in the measured structure from which it began. The calculation leaves out thermal and zero-point expansion."]}, "run_times": {"this_property": ["HSE06 single point with band energies (60 atoms, 12 k-points, bands at 6 k-points): 22 s on 16 vCPUs (AMD EPYC).", "r²SCAN single point, 2 runs (60 atoms): 13 s (24 k-points) and 50 s (80 k-points) on 16 vCPUs (Intel Xeon).", "r²SCAN single point with band energies, 2 runs (60 atoms, 24 k-points): 11 s (bands at 38 k-points) and 58 s (bands at 106 k-points) on 16 vCPUs.", "r²SCAN+SOC single point with band energies (60 atoms, 24 k-points, with a search for the band edges over many further k-points): 22 s on 16 vCPUs (AMD EPYC).", "Together these used 47 vCPU-minutes.", "Of these, the runs added for a study of the band edges with spin–orbit coupling (methods run: r²SCAN, r²SCAN+SOC) used 41 vCPU-minutes.", "A calculation may also rest on runs that weren't added for it."]}}